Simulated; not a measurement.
{"formula": "HfPd9Sn2", "space_group": "P4/mmm", "property": "plasma frequency and Fermi velocity", "method": {"name": "r²SCAN", "program": "The DFT code and BoltzTraP2 26.3.1", "known_error": "In our tests on 28 metals, its plasma frequencies missed the measured ones by 13% in the median and were mostly too high, most of all in the magnets Fe and FeSn, at 1.7 and 2.6 times the measured."}, "notes": ["BoltzTraP2 interpolated the bands from 270 irreducible k-points. The sums over the Fermi surface are at 300 K, without spin–orbit coupling. The plasma frequency is Drude's, unscreened. All electrons are taken to have one mean free path λ, which isn't calculated. Correlations that make electrons heavier are left out."], "values": {"plasma_frequency_eV": 2.76, "rms_fermi_velocity_1e5_m_per_s": 5.16, "resistivity_times_mean_free_path_1e-16_ohm_m2": 34.7, "lowest_plasma_frequency_eV": 2.5, "highest_plasma_frequency_eV": 2.89, "resistivity_times_mean_free_path_along_best_axis_1e-16_ohm_m2": 32.1, "resistivity_times_mean_free_path_along_worst_axis_1e-16_ohm_m2": 41.1}, "structure": {"cell": {"a": 3.996, "c": 11.982}, "sites": [["Hf", "1a", 0, 0, 0], ["Pd", "1c", 0.5, 0.5, 0], ["Pd", "2e", 0, 0.5, 0.5], ["Pd", "2h", 0.5, 0.5, 0.3327], ["Pd", "4i", 0, 0.5, 0.1633], ["Sn", "2g", 0, 0, 0.3333]], "relaxed_in": "r²SCAN", "starting_structure": "a calculated one from the Alexandria database"}, "ground_state": {"method": "r²SCAN", "program": "dft", "energy_above_hull_meV_per_atom": 0, "magnetic_order": "none"}, "notes_on_the_results": {"notes": ["The plasma frequency is 2.89 eV in the ab plane and 2.50 along c, with a root mean square of 2.76. On their own k-mesh, these sums have 0.17 states per eV and atom at the Fermi level.", "The resistivity times λ is 32.1 × 10⁻¹⁶ Ω m² in the ab plane and 41.1 along c, with a harmonic mean of 34.7."]}, "run_times": {"this_property": ["r²SCAN single point with band energies (12 atoms, 256 k-points, bands at 50 k-points): 21 s on 4 vCPUs (AMD EPYC).", "r²SCAN single point with band energies, 4 runs (12 atoms, 256 k-points): from 16 s (bands at 270 k-points) to 28 s (bands at 320 k-points) on 16 vCPUs (AMD EPYC), summing to 88 s.", "BoltzTraP2, band interpolation and Boltzmann transport, 3 runs (12 atoms, 10 bands): from 4 s (270 irreducible k-points) to 6 s (126 irreducible k-points) on 4 vCPUs (AMD EPYC), summing to 15 s.", "Together these used 26 vCPU-minutes."]}}